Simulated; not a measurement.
{"formula": "EuAl2Si2O8", "space_group": "P-3", "property": "relaxed structure and formation energy", "method": {"name": "r²SCAN", "program": "dft", "known_error": "On oxides and halides in our tests, it missed measured formation enthalpies by 0.07 eV per atom and volumes by 1% on average. Its competing phases and elements may have used any of our builds. Put on one zero, their energies agreed within 0.13 meV per atom in nine of ten, but about one magnetic run in fifty ended in another state."}, "notes": ["A learned potential took the relaxation's first steps, and DFT finished it. No distortion of lower symmetry was looked for, except any that an order of spins or orbitals brings, so the crystal may be unstable against one.", "The hull is built from a list of measured and predicted phases of these elements, in the same method. Most of those were relaxed by a learned potential and then loosely by DFT, which in a few left the potential's cell as it was.", "A label such as O1 counts that element's sites, in the structure's order.", "r²SCAN can make the volume of a compound of divalent Eu 5% too small.", "r²SCAN can choose the wrong magnetic order, or give one to a crystal that really has none."], "caution": "Some of these results are doubtful; see the notes after them.", "values": {"formation_energy_eV_per_atom": -3.229, "energy_above_hull_meV_per_atom": 0, "cohesive_energy_eV_per_atom": 6.42, "band_gap_eV": 0.68, "gap_is_direct": false, "least_direct_gap_eV": 0.69, "density_g_per_cm3": 3.64, "volume_Å3_per_atom": 13.68, "magnetic_order": "ferromagnetic", "kind_of_order_is_decided_in_this_method": false, "net_moment_μB_per_formula_unit": 7.0, "dimensions_of_bonding": 3, "is_polar": false, "nearest_neighbours_Å": {"Si–O": 1.59, "Al–O": 1.7, "Eu–O": 2.6}, "neighbours": {"Eu": "6 O at 2.60 Å [EuO₆ octahedron; 6 more O at 3.45 Å]", "Al": "4 O (1 at 1.70 and 3 at 1.77 Å) [AlO₄ tetrahedron]", "Si": "4 O (1 at 1.59 and 3 at 1.64 Å) [SiO₄ tetrahedron]", "O1": "1 Si at 1.59 Å and 1 Al at 1.70 Å (Si–O–Al 180°)", "O2": "1 Si at 1.64 Å, 1 Al at 1.77 Å (Si–O–Al 124°) and 1 Eu at 2.60 Å"}, "shortest_distances_of_other_pairs_Å": {"Al–Si": 3.0, "Eu–Si": 3.67, "Eu–Al": 3.72}, "lowest_mixture_of_other_formulas": [{"formula": "Al2SiO5", "space_group": "P-1", "share_of_atoms": 0.615, "formation_energy_eV_per_atom": -3.207, "structure_is_from": "the Materials Project"}, {"formula": "EuSiO3", "space_group": "C2/c", "share_of_atoms": 0.385, "formation_energy_eV_per_atom": -3.201, "structure_is_by_analogy": true}], "energy_above_that_mixture_meV_per_atom": -24}, "structure": {"cell": {"a": 5.198, "c": 7.601}, "sites": [["Eu", "1a", 0, 0, 0], ["Al", "2d", "1/3", "2/3", 0.2889], ["Si", "2d", "1/3", "2/3", 0.7215], ["O", "2d", "1/3", "2/3", 0.5129], ["O", "6g", 0.0124, 0.4105, 0.799]], "relaxed_in": "r²SCAN", "before_relaxation": {"source": "a calculated one, made by putting other elements into a structure from the Materials Project or the Crystallography Open Database and relaxing it with the learned potential PET-OMat", "space_group": "P-3", "cell": {"a": 5.231, "c": 7.755}, "sites": [["Eu", "1a", 0, 0, 0], ["Al", "2d", "1/3", "2/3", 0.2918], ["Si", "2d", "1/3", "2/3", 0.7194], ["O", "2d", "1/3", "2/3", 0.5132], ["O", "6g", 0.0123, 0.4072, 0.7963]]}}, "notes_on_the_results": {"notes": ["The lowest orders that were compared lie within 1 meV per magnetic atom of each other, so in this method the crystal would order only below about 10 K, if at all, unless other pairs of spins couple more strongly.", "Through its 6 O, Eu shares corners with 6 Al and 6 Si. Through its 4 O, Al shares corners with 3 Eu and 4 Si. Through its 4 O, Si shares corners with 3 Eu and 4 Al.", "The formation energy is relative to distorted bcc Eu (antiferromagnetic in r²SCAN), fcc Al, diamond Si and O₂ molecules.", "Another structure of this formula, one built by analogy with a form of SrAl₂Si₂O₈, in space group P-3c1, is level with the crystal, and has nearly the same volume.", "The magnetic order is undecided, since the lowest states are too close to rank with confidence.", "The gap depends on the order: in r²SCAN and on the same k-points, another state, with opposed spins and no net moment, has a gap that is 0.07 eV wider.", "The band gap is indirect, from L to Γ. Both edges of the gap belong to the majority spin. The least direct gap within one spin lies at Γ. r²SCAN puts europium's filled 4f states too high, so the real gap may be much wider than r²SCAN's."]}, "run_times": {"relaxation_and_ground_state": ["The learned potential PET-OMat, first guess at the structure, which DFT may not use (13 atoms): 9 s on 4 vCPUs (AMD EPYC).", "r²SCAN single point, 3 runs (13 atoms, spin-polarised): from 11 s (48 k-points) to 18 s (150 k-points, light settings) on 4 vCPUs (Intel Xeon), summing to 47 s.", "r²SCAN single point, 5 runs (spin-polarised): from 7 s (13 atoms, 192 k-points) to 16 s (26 atoms, 96 k-points) on 16 vCPUs, summing to 61 s.", "r²SCAN relaxation (13 atoms, 150 k-points, spin-polarised, 6 steps): 8 s on 16 vCPUs (AMD EPYC).", "r²SCAN single point with band energies, 2 runs (13 atoms, 192 k-points, spin-polarised): 12 s (bands at 10 k-points) and 23 s (bands at 117 k-points) on 16 vCPUs (Intel Xeon).", "Together these used 31 vCPU-minutes."]}}